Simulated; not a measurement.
{"formula": "MnIr3", "space_group": "Pmmm", "property": "magnetic ground state among collinear orders", "method": {"name": "r²SCAN", "program": "dft", "known_error": "On metals of V to Ni other than oxides and halides in our tests, it told rightly whether a magnet has a net moment or is an antiferromagnet in 82 of 96, made strong magnets' net moments 14% too large on average, and gave moments to 13 of 22 that have no magnetic order. Its competing phases and elements may have used any of our builds. Put on one zero, their energies agreed within 0.13 meV per atom in nine of ten, but about one magnetic run in fifty ended in another state."}, "notes": ["The moments are spins alone, and a site's is that within a sphere whose radius is about 0.4 of its atom's shortest bond.", "The values with spin–orbit coupling rest on a further run, with no atom moved and the spins started along c. All the others leave it out.", "Plain r²SCAN's moments in the antiferromagnetic metals that we tested were about right where the measured ones are large, but 1 to 2 μB too high where those are about 2 μB or less. Plain r²SCAN also gives moments, small or large, to many metals that have no magnetic order."], "caution": "Some of these results are doubtful; see the notes after them.", "structure": {"cell": {"a": 2.722, "b": 3.785, "c": 5.419}, "sites": [["Mn", "1a", 0, 0, 0], ["Ir", "1c", 0, 0, 0.5], ["Ir", "2t", 0.5, 0.5, 0.2479]], "relaxed_in": "r²SCAN", "starting_structure": "a calculated one from the Alexandria database"}, "values": {"magnetic_order": "antiferromagnetic", "kind_of_order_is_decided_in_this_method": true, "net_moment_μB_per_formula_unit": 0.0, "site_moments_μB": {"Mn": [3.48, -3.48]}, "with_spin_orbit": {"sizes_of_spin_moments_μB": {"Mn": 3.47}}, "without_it_on_the_same_k_points": {"sizes_of_spin_moments_μB": {"Mn": 3.48}}, "list_of_orders": [{"order": "the ground state's order (spins opposed in all of the Mn–Mn pairs at 2.73 Å, none at 3.78 Å, all at 5.42 Å and none at 5.47 Å)", "energy_meV_per_magnetic_atom": -131}, {"order": "spins opposed in half of the Mn–Mn pairs at 2.73 Å, none at 3.78 Å, none at 5.42 Å and all at 5.47 Å", "energy_meV_per_magnetic_atom": -97}, {"order": "spins opposed in all of the Mn–Mn pairs at 2.73 Å, none at 3.78 Å, none at 5.42 Å and none at 5.47 Å", "energy_meV_per_magnetic_atom": -82}, {"order": "spins opposed in half of the Mn–Mn pairs at 2.73 Å, none at 3.78 Å, half at 5.42 Å and all at 5.47 Å", "energy_meV_per_magnetic_atom": -74}, {"order": "parallel spins", "energy_meV_per_magnetic_atom": 0}]}, "ground_state": {"method": "r²SCAN", "program": "dft", "energy_above_hull_meV_per_atom": 47}, "notes_on_the_results": {"notes": ["By their coarse meshes of k-points, the list's energies can be several meV off.", "Another structure of this formula, one built by analogy with a form of FeIr₃, in space group I4/mmm, lies 31 meV per atom below the crystal.", "Spins are opposed in all of the Mn–Mn pairs at 2.72 Å and in none at 3.78 Å. The spins form alternating (101) layers, 2.4 Å apart.", "This is the lowest state found from 12 collinear starts. The list's distances and energies, per Mn, are from rougher runs with fewer k-points, on the structure relaxed from parallel spins. With the two compared states relaxed and with the full k-points, this state lies 139 meV per Mn below parallel spins. The list leaves out further states, from −69 up."]}}